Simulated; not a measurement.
{"formula": "TaS5", "space_group": "P2_1/m", "property": "Seebeck coefficient against doping and temperature", "of": {"carriers": "holes"}, "method": {"name": "Boltzmann equation at a constant relaxation time, on HSE06's bands with spin–orbit coupling, as our own script fitted them to its levels and r²SCAN's", "program": "The DFT code and BoltzTraP2 26.3.1", "known_error": "In our tests on five undoped semimetals at 300 K, it had the wrong sign in two, and missed the measured coefficients by 8 to 79 μV/K, while it gave another, Fe₂VAl, a false gap of about 1 eV. In later tests with the DFT code on ScAs and WSi₂, whose bands overlap by over 1 eV, it had the right signs, and missed their small coefficients by up to 7 μV/K. Our only test on a doped crystal whose bands overlap by over 0.1 eV in r²SCAN was Cu₃SbSe₄, which is really a semiconductor, and there it missed measured coefficients by up to 370 μV/K. Our checks add no k-points between the lines that a note describes, so a value can occasionally be off by several times what they show, above all where many bands cross near an edge, as in a supercell."}, "notes": ["Each mass is that of one parabolic band with as many holes and the same conductivity or Seebeck coefficient. Those are of the holes alone, and count the undoped crystal's own among them. The Seebeck mass is null where no such band was found.", "While one sign of carrier conducts, the coefficient depends on how the relaxation time changes with energy, and not on its length. The second set of values has scattering in proportion to the density of states, which in doped crystals missed measurements by more, nearly always falling short, and sometimes had the wrong sign. Among undoped semimetals it had the measured sign in CoSi, NbP, NbAs, TaAs and ScAs, but on r²SCAN's bands not in Fe₂VAl.", "Doping only moves the Fermi level in the static crystal's bands, which is crude at 10²¹ per cm³. Phonon drag and polarons are left out, and whether the crystal can be so doped or so heated isn't calculated."], "caution": "Some of these results are doubtful; see the notes after them.", "values": {"net_doping_per_cm3": [1e+18, 1e+19, 1e+20, 1e+21], "seebeck_coefficient_microvolt_per_K": {"300 K": [-7, -7, -7, -9], "600 K": [-12, -12, -12, -15], "900 K": [-15, -15, -16, -19]}, "seebeck_coefficient_with_scattering_by_density_of_states_microvolt_per_K": {"300 K": [-11, -11, -10, 1], "600 K": [-11, -10, -10, 3], "900 K": [-4, -4, -3, 8]}, "seebeck_coefficient_by_axis_microvolt_per_K": {"best conducting": {"300 K": [-8, -8, -8, -11], "600 K": [-13, -13, -14, -18], "900 K": [-17, -17, -18, -23]}, "second": {"300 K": [-1, -1, 0, 2], "600 K": [-2, -2, -1, 4], "900 K": [-3, -3, -2, 5]}, "third": {"300 K": [5, 5, 6, 0], "600 K": [1, 1, 1, -11], "900 K": [-10, -10, -11, -25]}}, "conductivity_over_relaxation_time_1e18_per_ohm_m_s": {"300 K": [160, 160, 160, 150], "600 K": [160, 160, 160, 150], "900 K": [160, 160, 160, 150]}, "conductivity_over_relaxation_time_by_axis_1e18_per_ohm_m_s": {"best conducting": {"300 K": [420, 420, 420, 370], "600 K": [420, 420, 410, 370], "900 K": [410, 410, 400, 370]}, "second": {"300 K": [55, 55, 55, 55], "600 K": [56, 56, 55, 56], "900 K": [57, 57, 57, 57]}, "third": {"300 K": [11, 11, 11, 12], "600 K": [11, 11, 11, 11], "900 K": [11, 11, 11, 10]}}, "undoped_seebeck_coefficient_microvolt_per_K": {"300 K": -7, "600 K": -12, "900 K": -15}, "undoped_seebeck_coefficient_with_scattering_by_density_of_states_microvolt_per_K": {"300 K": -11, "600 K": -11, "900 K": -4}, "undoped_seebeck_coefficient_by_axis_microvolt_per_K": {"best conducting": {"300 K": -8, "600 K": -13, "900 K": -17}, "second": {"300 K": -1, "600 K": -2, "900 K": -3}, "third": {"300 K": 5, "600 K": 1, "900 K": -10}}, "undoped_conductivity_over_relaxation_time_1e18_per_ohm_m_s": {"300 K": 160, "600 K": 160, "900 K": 160}, "undoped_conductivity_over_relaxation_time_by_axis_1e18_per_ohm_m_s": {"best conducting": {"300 K": 420, "600 K": 420, "900 K": 410}, "second": {"300 K": 55, "600 K": 56, "900 K": 57}, "third": {"300 K": 11, "600 K": 11, "900 K": 11}}, "undoped_carriers_of_each_sign_per_cm3": {"300 K": 4.2e+21, "600 K": 4.2e+21, "900 K": 4.2e+21}, "fermi_level_below_the_valence_band_top_eV": {"300 K": [0.83, 0.83, 0.84, 0.92], "600 K": [0.83, 0.83, 0.84, 0.92], "900 K": [0.83, 0.83, 0.84, 0.93]}, "conductivity_mass_in_electron_masses": {"300 K": [2.1, 2.1, 2.1, 2.2], "600 K": [2.1, 2.1, 2.1, 2.2], "900 K": [2.1, 2.1, 2.1, 2.2]}, "seebeck_mass_in_electron_masses": {"300 K": [null, null, null, null], "600 K": [null, null, null, null], "900 K": [0.15, 0.15, 0.15, null]}, "overlap_of_these_bands_eV": 1.82}, "structure": {"cell": {"a": 3.459, "b": 11.832, "c": 6.506, "beta": 105.35}, "sites": [["Ta", "2e", 0.2309, 0.25, 0.0852], ["S", "2e", 0.5837, 0.25, 0.8077], ["S", "4f", 0.147, 0.0499, 0.9227], ["S", "4f", 0.1451, 0.6628, 0.6651]], "relaxed_in": "r²SCAN+rVV10", "starting_structure": "a calculated one from the Alexandria database"}, "ground_state": {"method": "r²SCAN+rVV10", "program": "dft", "energy_above_hull_meV_per_atom": 101, "magnetic_order": "none"}, "notes_on_the_results": {"notes": ["The bands are r²SCAN's, corrected by a fit to HSE06's own levels at 47 k-points. Near the edges the fit misses a point that is left out of it by about 6 meV, on average.", "The bands have an overlap of 1.82 eV, against an overlap of 1.50 eV in r²SCAN with spin–orbit coupling. A narrow gap or an overlap can change much with the method, and these results with it. HSE06 was made self-consistent on a thin k-mesh, which can widen a narrow gap by about 0.05 eV.", "Within 0.3 eV of their top, the valence bands have maxima at a point near k = (0.35, 0.5, −0.22) (2 valleys) and at the zone-boundary point k = (0.5, 0, 0) (one valley, 0.18 eV lower). Here k is in the reciprocal axes of the conventional cell. Valleys with a barrier of under 15 meV between them count as one. Where two bands cross, the interpolation can make the crossing look like a valley.", "The sums count the calculated bands' states within 1.2 eV of the band edges, with BoltzTraP2's limit on the Fermi function's argument (fd._FD_XMAX) set to 60. For the second set, our script finds the mean squared velocity at each energy in bins of 0.005 meV, on up to eight randomly shifted k-meshes.", "BoltzTraP2 interpolated the bands from 4,301 k-points that symmetry leaves distinct, and misses further points in and around the overlap by about 3 meV. The crystal's lattice planes lie up to 11.8 Å apart, so each k-point near a band edge was put on a line of 16 across the zone, at right angles to those planes. As a check, the sums were repeated with lines of half as many, and with a Fourier series that is smoother from one line to the next, and on a coarser mesh of the interpolated bands, each time with other random shifts. That changes the given tables of Seebeck coefficients and conductivities by 3% or less, with a coefficient's size taken as at least 86 μV/K and at most 500.", "If the real crystal has a gap, even HSE06 may leave it too narrow or closed, since the structure was relaxed without one, which can move the bonds that set it.", "The undoped crystal's own electrons and holes change the coefficient by 10 μV/K or more up to 10²¹ per cm³ at 300 K, up to 10²¹ at 600 K and up to 10²¹ at 900 K, and the second set's often at heavier doping and lower temperature too. Those values, of which some even have their sign reversed, hang on the overlap, and on giving electrons and holes the same relaxation time.", "The undoped values hang on the overlap, and the coefficient above all on the assumption that electrons and holes have the same relaxation time.", "The values without an axis are for grains of all orientations side by side. In so low a symmetry the axes are the conductivity's principal ones, which are found anew at each doping and temperature. It can conduct under 5% as well along the third as it does at best, so the coefficient there is of little use, and a few carriers of the other sign can set it.", "No doping that was calculated gives the coefficient the carriers' own sign, so they have no power factor."]}, "run_times": {"this_property": ["r²SCAN single point (12 atoms, 36 k-points): 6 s on 4 vCPUs (AMD EPYC).", "r²SCAN single point (12 atoms, 336 k-points): 8 s on 16 vCPUs (AMD EPYC).", "r²SCAN single point with band energies (12 atoms, 198 k-points, bands at 294 k-points): 11 s on 16 vCPUs (AMD EPYC).", "r²SCAN+SOC single point with band energies, 11 runs (12 atoms, 192 k-points): from 11 s (bands at 11 k-points) to 47 s (bands at 143 k-points) on 16 vCPUs, summing to 4.9 min.", "Gaussian-process model of a hybrid's correction to the bands, 3 runs: 2 s each on 4 vCPUs (AMD EPYC), summing to 6 s.", "HSE06+SOC single point with band energies, 2 runs (12 atoms, 20 k-points, light settings): 61 s (bands at 16 k-points) and 98 s (bands at 20 k-points) on 16 vCPUs (AMD EPYC).", "r²SCAN+SOC single point with band energies, 24 runs (12 atoms, 192 k-points): from 42 s to 4.2 min (both of those: bands at 147 k-points) on 16 vCPUs (Intel Xeon), summing to 39 min.", "BoltzTraP2, band interpolation and Boltzmann transport, 4 runs (12 atoms, 10 bands): from 3.1 min (2,858 irreducible k-points) to 6.7 min (4,301 irreducible k-points) on 16 vCPUs (AMD EPYC), summing to 21 min.", "BoltzTraP2, band interpolation and search for valleys (12 atoms, 10 bands, 780 irreducible k-points): 35 s on 4 vCPUs (Intel Xeon).", "Together these used 18 vCPU-hours."]}}